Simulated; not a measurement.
{"formula": "SnF4", "space_group": "I4/mmm", "property": "point defect", "of": {"defect": "Ni on Sn's site"}, "method": {"name": "r²SCAN+rVV10 supercell at one k-point, searched from several starting structures in PBEsol, relaxed in VASP, given its energies by single points in our DFT code, corrected for its size, and set against HSE06's band edges", "program": "VASP 6.6.1 for the supercells' structures, with our DFT code for their energies, our DFT code for the band edges and the permittivity, and pydefect 0.10.1 for the correction", "known_error": "Twenty-nine levels of Ti to Cu, nearly all in tetrahedral semiconductors, were 0.2 eV from measured ones on average, but both in gaps of over 3.5 eV were 0.8 too high; formation energies were 0.5 eV off for Schottky and Frenkel pairs, nearly all in halides, and a like calculation of neutral oxygen vacancies was 0.8 eV off. All those tests but the oxygen vacancies' had VASP's energies for the supercells, and not our DFT code's. The cells weren't relaxed again in our DFT code, which would usually change the energies only slightly. A capture's relaxation and emission peak are more sensitive to that."}, "notes": ["Charges from +2 to −4 were calculated, in a supercell of 80 atoms whose images lie 11.2 Å apart. There, at one mean-value k-point, away from Γ, VASP relaxed 34 defect structures with PBEsol, and then, with r²SCAN+rVV10, the best at each charge that the defect held. A relaxation stops, often at its first step in the second functional, once it is predicted to gain under 4 meV more in the first or 8 meV in the second, and that gain is counted. One that runs out of steps may have up to 50 meV left. The size correction (after Kumagai and Oba) uses a static permittivity of 4.0 to 10.5 by axis.", "The remaining notes are on the crystal's structure and ground state.", "The gap of a halide in r²SCAN+rVV10 is typically 25 to 35% too narrow, by our tests."], "caution": "Some of these results are doubtful; see the notes after them.", "structure": {"cell": {"a": 4.062, "c": 7.67}, "sites": [["Sn", "2a", 0, 0, 0], ["F", "4c", 0, 0.5, 0], ["F", "4e", 0, 0, 0.2462]], "relaxed_in": "r²SCAN+rVV10", "starting_structure": "a measured one from the Crystallography Open Database"}, "values": {"host_band_gap_eV": 5.67, "stable_charges": [0, -1, -2], "transition_levels": [{"charges": "0/-1", "above_valence_band_eV": 2.34, "below_conduction_band_eV": 3.33}, {"charges": "-1/-2", "above_valence_band_eV": 5.0, "below_conduction_band_eV": 0.67}], "formation_energy_with_fermi_level_at_valence_band_top_eV": {"0": 2.4, "-1": 4.74, "-2": 9.74}, "formation_energy_with_fermi_level_in_mid_gap_eV": 1.91, "growth_for_these_energies": {"favours_the_defect": "most", "chemical_potentials_from_elements_at_0_K_eV": {"Ni": -5.16, "Sn": -9.01}, "in_equilibrium_with": ["F₂ gas at 1000 K and 1 bar", "solid NiSnF₆ from the Materials Project"]}, "unpaired_electrons": {"0": null, "-1": null, "-2": 2}, "capture_of_a_carrier": {"charge_before": 0, "captures": "electron", "zero_phonon_line_eV": 3.33, "relaxation_energy_eV": 0.87, "mean_phonon_energy_meV": 64, "huang_rhys_factor": 13.7, "classical_barrier_to_nonradiative_capture_eV": 1.74, "emission_peak_if_radiative_eV": 2.46, "emission_width_at_300_K_eV": 0.6}}, "ground_state": {"method": "r²SCAN+rVV10", "program": "our DFT code", "energy_above_hull_meV_per_atom": 0, "magnetic_order": "none"}, "notes_on_the_results": {"notes": ["Aligned by the mean electrostatic potential, HSE06's valence-band top lies 1.13 eV below r²SCAN+rVV10's, and its conduction-band bottom 0.36 eV above r²SCAN+rVV10's, whose gap is 4.18 eV with the supercell's settings. These values leave out spin–orbit coupling, which hardly changes the ground state's gap. Unless it is said below, a deep level stays put while those edges move, so its depth changes by that edge's shift.", "The formation energies and levels are from single points in our DFT code with r²SCAN+rVV10, at the same k-point, on the structures that VASP relaxed: the perfect cell's and the defect's at charges of 0, −1 and −2. The elements' energies are our DFT code's too, as the chemical potentials are. The structures, the spins, the orbitals that decide which states count and the relaxation that follows a capture are VASP's. So are r²SCAN's own gap and band edges above. Any other structure's energy is VASP's, plus the two codes' difference at the nearest of those charges.", "At a charge of −2, with two unpaired electrons and 89% of the atoms' spin on one Ni, it has 6 F at 1.90 to 2.06 Å, where Sn had 6 F at 1.89 to 2.03 Å. At a charge of −1, with one unpaired electron and 80% of the atoms' spin on one Ni, it has 6 F at 1.76 to 1.98 Å, where Sn had 6 F at 1.89 to 2.03 Å. At a charge of 0, with two unpaired electrons and 66% of the atoms' spin on one Ni, it has 6 F at 1.71 to 1.94 Å, where Sn had 6 F at 1.89 to 2.03 Å.", "At a charge of 0 the defect can capture an electron from the conduction-band bottom, which frees 3.33 eV. The atoms then move, by 2.2 amu^½ Å in mass-weighted distance, and give 0.87 eV to phonons, so the emission peaks at 2.46 eV. Of that relaxation, 0.55 eV is the correction for the cell's size, mostly for the ions' polarisation beyond it. The motion and its forces are only those within the cell. By the forces that set off that motion, the phonons' mean energy is 64 meV, and so the Huang–Rhys factor is 14. That makes the band 0.55 eV wide at half its height in the cold, and 0.60 eV at 300 K. The two states' parabolas cross 1.7 eV up, which is the classical barrier to capture without light. Any error in HSE06's gap passes into these energies. Stiff modes rule the phonons' mean energy, so the Huang–Rhys factor is a lower bound. This isn't the light of a transition within Ni's own d or f shells, which wasn't calculated. In our tests in GaN, this method's emission peaks were 0.15 to 0.9 eV too low.", "At a charge of +2 and 0 at least one starting structure didn't settle, or rearranged the whole cell, and is left out. Where Ni has a partly filled d or f shell, its levels are less sure, since r²SCAN misplaces such a shell. The spin isn't settled, since with four unpaired electrons the charge of 0 lies only about 0.12 eV higher than with two; and with three unpaired electrons the charge of −1 lies only about 0.05 eV higher than with one.", "These further numbers aren't settled. A state at a charge of +2 isn't counted, since some of the charge is in a band. If it is counted, then by r²SCAN+rVV10's own states, at +2, +1, 0, −1, −2 and −4, (+2/0) lies 0.19 eV above the valence-band top. A carrier in a wide orbital is counted from its band edge there, and moves with it from r²SCAN to HSE06. The energy of so spread a hole depends on the cell. At its one k-point, the perfect crystal's highest filled level lies 0.00 eV below the valence-band top.", "F₂ is taken as no richer than at 1000 K and 1 bar, and all else is at 0 K. With the Fermi level less than 0.93 eV below the conduction-band bottom its energy is below zero, so it would form until it had pushed the Fermi level back.", "Only the nearest neighbours are listed, so longer bonds may be left out. HSE06 often makes so wide a gap too narrow, by a few tenths of an eV or, in the widest, by over 2 eV, so levels may lie further from one edge or both than is given, and one just inside the true gap may be missed. The edges' error also passes into the formation energies of charged states, and of those with a shallow or localised carrier.", "The remaining notes are on the crystal's structure and ground state.", "Learned potentials relaxed some other structures of this formula and put them higher, and DFT didn't calculate them, so one may still be lower."]}, "run_times": {"this_property": ["Our DFT code, r²SCAN single point, 2 runs (5 atoms): 4 s (128 k-points) and 6 s (600 k-points) on 4 vCPUs (AMD EPYC).", "Our DFT code, r²SCAN single point with band energies, 3 runs (5 atoms): from 4 s (7×7×7 k-mesh, bands at 4 k-points) to 7 s (128 k-points, bands at 90 k-points) on 4 vCPUs (AMD EPYC), summing to 16 s.", "Our DFT code, HSE06 single point with band energies (5 atoms, 75 k-points, bands at 1 k-point): 8 s on 16 vCPUs (AMD EPYC).", "Our DFT code, r²SCAN DFPT Γ-point phonons, permittivity and Born charges with their ground state (5 atoms, 128 k-points, further k-points of its own for the field's response): 15 s on 4 vCPUs (AMD EPYC).", "pydefect, finite-size charge corrections, 36 runs: 2 to 4 s each on 4 vCPUs, summing to 86 s.", "Our DFT code, r²SCAN+rVV10 single point, 4 runs (80 atoms, 1 k-point): from 29 s to 2.1 min (spin-polarised, charged cell) on 4 vCPUs (Intel Xeon), summing to 5.5 min.", "Our DFT code, r²SCAN+rVV10 single point with band energies (5 atoms, 7×7×7 k-mesh, bands at 4 k-points): 5 s on 4 vCPUs (Intel Xeon).", "Its runs, timed or not, include those on the perfect crystal, and any on an element, but not those behind its hull of competing phases."]}}